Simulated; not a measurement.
{"formula": "Rb2HfTeO6", "space_group": "Fm-3m", "property": "band gap", "method": {"name": "HSE06, without phonons or spin–orbit coupling, but for the values that name the coupling", "program": "dft", "known_error": "In our tests on 150 semiconductors to which it gave 1 to 4 eV, HSE06 missed the measured gap by 0.3 eV on average, and was up to about 1 eV too narrow in ionic ones."}, "notes": ["The change that spin–orbit coupling makes to the gap is from HSE06 made self-consistent with it."], "values": {"band_gap_eV": 3.98, "gap_type": "indirect", "valence_top_at": "Γ", "conduction_bottom_at": "X", "least_direct_gap_eV": 4.01, "least_direct_gap_at": "X", "band_gap_with_spin_orbit_eV": 3.98, "least_direct_gap_with_spin_orbit_eV": 4.02}, "structure": {"cell": {"a": 8.106}, "sites": [["Rb", "8c", 0.25, 0.25, 0.25], ["Hf", "4a", 0, 0, 0], ["Te", "4b", 0.5, 0.5, 0.5], ["O", "24e", 0.2597, 0, 0]], "relaxed_in": "r²SCAN", "starting_structure": "a calculated one from the Alexandria database"}, "ground_state": {"method": "r²SCAN", "program": "dft", "energy_above_hull_meV_per_atom": 14, "band_gap_eV": 2.85, "band_gap_with_spin_orbit_eV": 2.85, "magnetic_order": "none"}, "run_times": {"this_property": ["HSE06 single point (10 atoms, 4×4×4 k-mesh): 8 s on 16 vCPUs (AMD EPYC).", "HSE06 single point with band energies (10 atoms, 3×3×3 k-mesh, bands at 1 k-point): 11 s on 16 vCPUs (Intel Xeon).", "HSE06+SOC single point with band energies (10 atoms, 3×3×3 k-mesh, bands at 1 k-point): 15 s on 16 vCPUs (AMD EPYC).", "Together these used 9.1 vCPU-minutes."]}}